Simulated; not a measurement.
{"formula": "Sc11Ni4In9", "space_group": "Cmmm", "property": "magnetic ground state among collinear orders", "method": {"name": "r²SCAN", "program": "dft", "known_error": "On metals with no moment on V to Ni or in an f shell in our tests, it told rightly whether a magnet has a net moment or is an antiferromagnet in 4 of 7, gave moments to 7 of 18 that have no magnetic order, and made weak magnets' moments several times too large. Its competing phases and elements may have used any of our builds. Put on one zero, their energies agreed within 0.13 meV per atom in nine of ten, but about one magnetic run in fifty ended in another state."}, "notes": ["The moments are spins alone, and a site's is that within a sphere whose radius is about 0.4 of its atom's shortest bond.", "A label such as Sc1 counts that element's sites, in the structure's order."], "caution": "Some of these results are doubtful; see the notes after them.", "structure": {"cell": {"a": 13.797, "b": 20.658, "c": 3.368}, "sites": [["Sc", "2a", 0, 0, 0], ["Sc", "4g", 0.3125, 0, 0], ["Sc", "4i", 0, 0.1578, 0], ["Sc", "4i", 0, 0.3736, 0], ["Sc", "8p", 0.2489, 0.1686, 0], ["Ni", "8q", 0.1504, 0.3989, 0.5], ["In", "2c", 0.5, 0, 0.5], ["In", "8q", 0.1073, 0.2611, 0.5], ["In", "8q", 0.1477, 0.0723, 0.5]], "relaxed_in": "r²SCAN", "starting_structure": "a calculated one from the Alexandria database"}, "values": {"magnetic_order": "ferromagnetic", "kind_of_order_is_decided_in_this_method": false, "net_moment_μB_per_formula_unit": 0.76, "magnetisation_T": 0.018, "site_moments_μB": {"Sc1": -0.04, "Sc3": 0.28}, "spin_polarisation_at_fermi_level_percent": -6, "list_of_orders": [{"order": "parallel spins", "energy_meV_per_magnetic_atom": 0}, {"order": "spins opposed in none of the Sc3–Sc3 pairs at 6.52 Å and half at 7.88 Å", "energy_meV_per_magnetic_atom": 0.9}, {"order": "spins opposed in none of the Sc3–Sc3 pairs at 6.52 Å and all at 7.88 Å", "energy_meV_per_magnetic_atom": 3.3}, {"order": "spins opposed in all of the Sc3–Sc3 pairs at 6.52 Å and none at 7.88 Å", "energy_meV_per_magnetic_atom": 3.5}]}, "ground_state": {"method": "r²SCAN", "program": "dft", "energy_above_hull_meV_per_atom": 2}, "notes_on_the_results": {"notes": ["By their coarse meshes of k-points, the list's energies can be several meV off.", "The polarisation is averaged over about 0.1 eV, and is negative since it favours the minority spin.", "The magnetic order is undecided, since the lowest states are too close to rank with confidence. One of them has opposed spins and no net moment, and the values are for another. DFT often gives a metal weak moments that the real one lacks, so this one's may not be real.", "This is the lowest state found from 15 collinear starts. The list's distances and energies, per magnetic atom, are from rougher runs with fewer k-points, on the structure relaxed from parallel spins. With the full k-points, and relaxed only where that promised a gain, the best other state lies 1.6 meV per magnetic atom higher. The list leaves out further states, from +6.0 up. The atoms that count as magnetic here are 2/11 of the Sc."]}}